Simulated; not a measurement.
{"material": "amorphous SiO₂/largely crystalline HfO₂ with an oxide layer of 50% Mg and 50% Th", "family": "dipole layers between amorphous silica and largely crystalline hafnia", "design": {"dopant": "Th", "codopant": "Mg", "share": 50}, "added_cations_1e14_per_cm2": {"Mg": 3.63, "Th": 3.63}, "method": "Learned potentials made this structure. NEP89 quenched the two films, and PET-MAD relaxed them, and then, with every mass set to 25 u, melted the middle of the stack at 5000 K, held it at 3200 K for 4.5 ps, cooled it to 1400 K in 9 ps and then to 100 K, and relaxed it. r²SCAN at 500 eV (PAW, Γ point, dipole correction) then relaxed it for up to 12 steps, towards 0.12 eV/Å. Atoms tagged 0 stayed where the potentials put them, and those tagged 2 moved as one body. The undoped stacks' and crystalline oxides' values were calculated beforehand in the DFT code, with the same PAW files. A threshold shift is the vacuum step of a blank, which is the same stack with a layer of HfO₂, less this stack's.", "check_against_measurements": "This method missed its check: for six elements, differences between mean shifts were 0.32 V off, where 0.25 was allowed and predicting no change gives 0.44. That supports a large change's direction, and not its size. The other quantities are unchecked. No measured shift was compared for Th.", "limits": "There is no silicon channel, gate metal or fixed charge, and the layer was put at the interface by hand. The potentials have no explicit long-range electrostatics. PET-MAD's energies favour large dipoles more than r²SCAN's do, so it probably exaggerates differences between layers. The slab's free faces can set its gap. The melt's height is fixed by an assumed volume for each oxide, which the added thickness mostly repeats.", "note": "This is one small glass. Its step scatters from glass to glass by 0.6 to 1.2 V, depending on the layer, so only the mean of many is a prediction. A state's shares are as the DFT code divides it among the atoms, and another division would give other shares.", "zero_of_the_shifts": "The blank only adds HfO₂ to HfO₂, which should shift nothing, yet its vacuum step lies 0.26 ± 0.05 V from that of the stack with no layer, for an unknown cause. So the zero of these shifts is unsure by about that much, and those from the blank were mostly more negative than the measured ones.", "threshold_shift_of_all_cells_V": {"mean": -0.279, "standard_error": 0.066, "cells": 128, "mean_from_the_stack_with_no_layer": -0.014}, "r2SCAN": {"vacuum_step_hafnia_less_silica_eV": -1.33, "slab_gap_eV": 4.054, "highest_filled_state_shares": {"O": 0.95, "Si": 0.01, "Hf": 0.02, "Mg": 0.0, "Th": 0.03}, "lowest_empty_state_shares": {"O": 0.39, "Si": 0.0, "Hf": 0.61, "Mg": 0.0, "Th": 0.0}, "threshold_shift_V": -0.084, "largest_force_left_eV_per_angstrom": 2.342, "dopants": {"Mg": {"effective_coordination_number": 4.08, "oxygen_bond_angstrom": 2.021, "share_of_its_oxygens_on_Si": 0.53, "share_of_its_oxygens_on_Hf": 0.47}, "Th": {"effective_coordination_number": 5.63, "oxygen_bond_angstrom": 2.338, "share_of_its_oxygens_on_Si": 0.38, "share_of_its_oxygens_on_Hf": 0.62}}, "Si_O_Si_bridges": 42, "oxygens_on_one_Si": 12, "O_O_bonds": 0}, "structure_from_the_learned_potentials": {"cell_angstrom": [10.5, 10.5, 29.0], "elements": "O O O O O Si Si O Si Si Si O Si Si O O O Si O Si Si O O Si Si Si O O O O O Si O O O O O O O O Si O O O Si O O O O O O O O Si O O O Si Si O Si Si Si O Si O Si O O O O O Hf O O O Hf O Hf O O O O O O O Hf O O O Hf Hf O O O O Hf O O O O O O Hf Hf O Hf O Hf O O Hf O O Hf Hf O O Hf O Hf O Hf O Hf O Hf O O Hf O Hf O O Hf O O O O O O O Hf Hf Mg Mg O O O O O O O Th O O O O O Mg Th Th Th Mg", "tags": "10101100000011110010110100110001001100111010000101011100101101001011011021122222121211221221222121211111111222211122211221121112221212122121121111111111111111111111", "positions_angstrom": [[9.962, 7.789, 10.752], [6.463, 9.793, 5.308], [8.492, 6.039, 12.274], [7.145, 3.904, 5.689], [6.713, 2.652, 16.329], [9.429, 0.81, 9.1], [5.062, 9.721, 6.146], [4.737, 3.018, 6.232], [2.286, 0.317, 6.226], [1.471, 7.931, 7.495], [6.609, 5.971, 8.581], [3.157, 4.156, 7.962], [1.432, 5.0, 12.214], [9.639, 7.207, 12.197], [1.348, 8.131, 9.072], [5.835, 4.371, 14.514], [5.326, 6.929, 8.207], [5.747, 4.28, 6.424], [0.422, 0.993, 17.358], [3.699, 2.698, 7.422], [0.599, 8.849, 10.285], [6.361, 3.958, 18.484], [3.79, 0.089, 5.59], [6.744, 3.038, 14.718], [8.681, 3.822, 6.257], [6.807, 9.943, 8.575], [10.257, 10.178, 9.895], [4.488, 9.487, 11.998], [4.597, 8.189, 6.036], [6.177, 4.528, 7.975], [0.676, 4.201, 8.601], [3.846, 1.795, 10.108], [8.748, 3.639, 7.877], [8.982, 10.395, 5.369], [9.18, 8.411, 13.163], [6.856, 5.788, 10.164], [1.889, 9.407, 6.938], [8.011, 6.479, 7.861], [9.769, 2.223, 9.815], [7.786, 0.65, 9.139], [2.128, 4.161, 9.33], [4.516, 2.015, 8.641], [2.637, 4.868, 13.217], [9.978, 0.842, 7.585], [9.97, 1.032, 5.969], [5.452, 10.163, 7.685], [8.366, 7.775, 5.546], [2.572, 2.838, 10.141], [2.732, 6.909, 7.243], [1.718, 9.075, 11.442], [0.962, 0.732, 5.362], [3.09, 0.342, 10.211], [4.901, 1.892, 11.258], [2.974, 10.111, 11.648], [9.45, 2.54, 5.61], [2.49, 1.681, 7.099], [6.206, 7.618, 12.347], [7.912, 9.303, 5.887], [6.048, 9.032, 11.622], [6.359, 9.195, 9.994], [9.066, 6.73, 6.601], [7.909, 4.97, 11.128], [4.341, 6.862, 6.897], [4.889, 5.607, 5.992], [8.399, 9.825, 13.548], [9.337, 5.275, 5.919], [9.737, 3.704, 9.136], [7.114, 10.068, 12.422], [0.046, 7.358, 6.931], [0.495, 6.398, 12.746], [9.237, 4.762, 10.214], [7.828, 9.237, 7.521], [9.569, 9.434, 22.152], [0.956, 6.018, 16.202], [6.835, 9.096, 18.871], [0.182, 0.685, 21.872], [6.9, 7.684, 23.243], [5.749, 2.434, 23.682], [4.31, 2.433, 22.162], [2.941, 9.426, 23.625], [8.141, 0.324, 17.595], [0.497, 5.935, 23.688], [5.774, 1.211, 19.152], [5.75, 5.938, 23.682], [4.027, 4.256, 17.826], [0.342, 2.932, 15.45], [6.901, 4.185, 23.248], [2.94, 5.929, 23.636], [4.25, 9.285, 20.066], [0.182, 4.183, 21.875], [9.566, 2.435, 22.155], [2.725, 7.842, 19.505], [2.904, 0.683, 21.677], [5.43, 4.183, 21.866], [2.941, 2.425, 23.641], [9.368, 7.648, 17.986], [9.568, 5.935, 22.151], [1.828, 9.77, 19.491], [0.497, 2.432, 23.692], [3.45, 2.52, 15.548], [8.594, 2.346, 19.471], [3.742, 2.528, 20.08], [6.875, 6.161, 19.519], [5.157, 2.359, 17.633], [0.156, 6.107, 18.149], [8.402, 3.208, 14.605], [2.647, 7.405, 16.228], [5.431, 7.681, 21.857], [4.312, 5.931, 22.162], [2.907, 7.671, 21.676], [8.188, 2.438, 23.62], [8.152, 7.748, 19.523], [5.459, 8.838, 15.03], [4.167, 5.92, 19.976], [1.649, 7.68, 23.261], [1.648, 4.18, 23.268], [8.157, 4.184, 21.663], [1.386, 3.708, 18.235], [5.374, 5.911, 18.188], [8.157, 0.689, 21.663], [6.898, 0.685, 23.245], [9.408, 5.911, 19.995], [3.382, 0.51, 19.621], [8.188, 9.435, 23.613], [2.858, 4.315, 19.511], [2.693, 0.484, 12.97], [7.592, 0.447, 19.534], [2.905, 4.172, 21.684], [0.498, 9.432, 23.689], [4.314, 9.431, 22.154], [1.368, 7.896, 17.898], [1.65, 0.681, 23.263], [6.357, 7.177, 16.904], [0.185, 7.685, 21.867], [8.048, 4.366, 19.453], [5.75, 9.434, 23.675], [8.189, 5.938, 23.615], [2.714, 9.183, 15.48], [8.159, 7.682, 21.66], [7.929, 9.574, 15.094], [9.244, 9.535, 19.993], [5.428, 0.685, 21.86], [1.82, 2.384, 16.815], [6.682, 9.333, 16.66], [0.21, 9.61, 18.329], [3.802, 4.309, 14.606], [1.867, 5.186, 10.628], [6.115, 1.793, 13.917], [3.255, 1.328, 17.815], [1.617, 6.016, 19.582], [5.417, 0.386, 16.63], [3.987, 6.195, 15.359], [7.408, 3.651, 11.821], [4.181, 0.209, 14.632], [3.851, 7.372, 17.883], [0.284, 3.899, 12.675], [9.307, 0.612, 13.411], [9.21, 4.51, 17.73], [8.235, 6.171, 15.071], [10.172, 2.244, 13.487], [9.04, 2.236, 16.898], [6.152, 6.737, 14.457], [9.953, 5.113, 14.679], [6.593, 1.926, 12.009]]}, "structure_after_r2SCAN": {"cell_angstrom": [10.5, 10.5, 29.0], "elements": "O O O O O Si Si O Si Si Si O Si Si O O O Si O Si Si O O Si Si Si O O O O O Si O O O O O O O O Si O O O Si O O O O O O O O Si O O O Si Si O Si Si Si O Si O Si O O O O O Hf O O O Hf O Hf O O O O O O O Hf O O O Hf Hf O O O O Hf O O O O O O Hf Hf O Hf O Hf O O Hf O O Hf Hf O O Hf O Hf O Hf O Hf O Hf O O Hf O Hf O O Hf O O O O O O O Hf Hf Mg Mg O O O O O O O Th O O O O O Mg Th Th Th Mg", "tags": "10101100000011110010110100110001001100111010000101011100101101001011011021122222121211221221222121211111111222211122211221121112221212122121121111111111111111111111", "positions_angstrom": [[9.782, 7.884, 10.549], [6.463, 9.793, 5.308], [8.464, 6.139, 12.176], [7.145, 3.904, 5.689], [6.839, 2.883, 16.043], [9.39, 0.887, 9.087], [5.062, 9.721, 6.146], [4.737, 3.018, 6.232], [2.286, 0.317, 6.226], [1.471, 7.931, 7.495], [6.609, 5.971, 8.581], [3.157, 4.156, 7.962], [1.421, 5.31, 12.028], [9.517, 7.401, 12.044], [1.343, 8.173, 9.064], [5.921, 4.6, 14.185], [5.326, 6.929, 8.207], [5.747, 4.28, 6.424], [0.472, 1.158, 16.861], [3.699, 2.698, 7.422], [0.504, 8.912, 10.203], [6.334, 4.454, 17.893], [3.79, 0.089, 5.59], [6.816, 3.268, 14.451], [8.681, 3.822, 6.257], [6.807, 9.943, 8.575], [10.226, 10.277, 9.869], [4.281, 9.329, 11.792], [4.597, 8.189, 6.036], [6.177, 4.528, 7.975], [0.676, 4.201, 8.601], [3.833, 1.806, 10.1], [8.748, 3.639, 7.877], [8.982, 10.395, 5.369], [8.978, 8.654, 12.918], [6.782, 5.738, 10.173], [1.889, 9.407, 6.938], [8.011, 6.479, 7.861], [9.709, 2.302, 9.861], [7.745, 0.696, 9.132], [2.15, 4.208, 9.313], [4.516, 2.015, 8.641], [2.52, 5.233, 13.166], [9.978, 0.842, 7.585], [9.97, 1.032, 5.969], [5.452, 10.163, 7.685], [8.366, 7.775, 5.546], [2.62, 2.929, 10.185], [2.732, 6.909, 7.243], [1.534, 9.161, 11.428], [0.962, 0.732, 5.362], [2.995, 0.397, 10.122], [4.978, 1.799, 11.178], [2.843, 10.13, 11.544], [9.45, 2.54, 5.61], [2.49, 1.681, 7.099], [6.112, 7.552, 12.235], [7.912, 9.303, 5.887], [5.855, 8.945, 11.516], [6.346, 9.138, 9.94], [9.066, 6.73, 6.601], [7.976, 5.029, 11.037], [4.341, 6.862, 6.897], [4.889, 5.607, 5.992], [8.212, 10.106, 13.212], [9.337, 5.275, 5.919], [9.736, 3.761, 9.115], [6.726, 10.089, 12.365], [0.046, 7.358, 6.931], [0.449, 6.7, 12.527], [9.261, 4.963, 10.052], [7.828, 9.237, 7.521], [9.27, 9.808, 21.793], [0.98, 6.268, 15.948], [6.64, 9.614, 18.574], [-0.117, 1.058, 21.513], [6.602, 8.057, 22.884], [5.45, 2.808, 23.323], [4.011, 2.806, 21.804], [2.642, 9.799, 23.266], [8.321, 0.614, 17.374], [0.198, 6.308, 23.329], [5.881, 1.86, 18.812], [5.451, 6.311, 23.323], [3.892, 4.484, 17.606], [0.404, 3.298, 15.248], [6.603, 4.558, 22.889], [2.641, 6.302, 23.277], [3.936, 9.707, 19.683], [-0.116, 4.556, 21.516], [9.268, 2.808, 21.796], [2.495, 8.15, 19.137], [2.605, 1.056, 21.318], [5.131, 4.556, 21.507], [2.642, 2.798, 23.282], [9.189, 8.19, 17.624], [9.269, 6.308, 21.792], [1.435, 10.036, 19.202], [0.199, 2.805, 23.333], [3.656, 2.829, 15.29], [8.591, 2.774, 19.232], [3.482, 2.803, 19.767], [6.626, 6.492, 19.25], [5.155, 2.699, 17.231], [-0.089, 6.601, 17.728], [8.462, 3.457, 14.264], [2.653, 7.623, 15.932], [5.132, 8.054, 21.498], [4.013, 6.304, 21.803], [2.608, 8.044, 21.317], [7.89, 2.811, 23.261], [7.843, 8.111, 19.134], [5.791, 9.096, 14.752], [3.891, 6.272, 19.624], [1.351, 8.053, 22.902], [1.349, 4.553, 22.909], [7.858, 4.558, 21.304], [1.332, 3.623, 17.939], [5.187, 6.248, 17.836], [7.858, 1.062, 21.304], [6.599, 1.058, 22.886], [9.17, 6.371, 19.594], [2.905, 0.82, 19.26], [7.89, 9.808, 23.254], [2.631, 4.587, 19.155], [2.73, 0.613, 12.81], [7.538, 0.877, 19.227], [2.606, 4.545, 21.325], [0.2, 9.805, 23.33], [4.015, 9.804, 21.795], [1.27, 8.27, 17.438], [1.351, 1.054, 22.904], [6.457, 7.6, 16.816], [-0.114, 8.058, 21.508], [7.904, 4.765, 19.054], [5.451, 9.808, 23.316], [7.89, 6.312, 23.256], [2.974, 9.24, 15.015], [7.86, 8.056, 21.301], [8.135, 10.228, 14.81], [9.009, 9.835, 19.721], [5.129, 1.058, 21.502], [1.917, 2.544, 16.412], [6.845, 9.738, 16.401], [-0.082, 9.892, 17.861], [3.89, 4.599, 14.376], [1.98, 5.373, 10.478], [6.2, 2.004, 13.678], [3.312, 1.444, 17.408], [1.375, 6.312, 19.092], [5.526, 0.683, 16.302], [4.21, 6.339, 15.476], [7.797, 3.546, 11.64], [4.404, 0.411, 14.242], [3.76, 7.801, 17.608], [0.248, 4.207, 12.329], [8.786, 0.914, 12.475], [9.213, 4.882, 17.43], [8.453, 6.548, 14.994], [9.292, 2.748, 12.391], [9.2, 2.541, 16.623], [6.346, 6.931, 14.442], [10.067, 5.274, 14.465], [6.756, 1.824, 11.786]]}, "run_times": ["melt and quench of 2 cells with the learned potential PET-MAD, 64 runs (164 atoms): 2,047 to 6,307 s each on 4 vCPUs (AMD EPYC, Intel Xeon).", "r²SCAN relaxation, 128 runs (164 atoms): 174 to 1,179 s each on 16 vCPUs (AMD EPYC, Intel Xeon).", "HSE06 single point, 4 runs (164 atoms): 700 to 747 s each on 16 vCPUs (AMD EPYC)."]}